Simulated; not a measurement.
{"material": "amorphous SiO₂/largely crystalline HfO₂ with an oxide layer of 75% Ga and 25% W", "family": "dipole layers between amorphous silica and largely crystalline hafnia", "design": {"dopant": "W", "codopant": "Ga", "share": 75}, "added_cations_1e14_per_cm2": {"Ga": 5.44, "W": 1.81}, "method": "Learned potentials made this structure. NEP89 quenched the two films, and PET-MAD relaxed them, and then, with every mass set to 25 u, melted the middle of the stack at 5000 K, held it at 3200 K for 4.5 ps, cooled it to 1400 K in 9 ps and then to 100 K, and relaxed it. r²SCAN at 500 eV (PAW, Γ point, dipole correction) then relaxed it for up to 12 steps, towards 0.12 eV/Å. Atoms tagged 0 stayed where the potentials put them, and those tagged 2 moved as one body. The undoped stacks' and crystalline oxides' values were calculated beforehand in the DFT code, with the same PAW files. A threshold shift is the vacuum step of a blank, which is the same stack with a layer of HfO₂, less this stack's.", "check_against_measurements": "This method missed its check: for six elements, differences between mean shifts were 0.32 V off, where 0.25 was allowed and predicting no change gives 0.44. That supports a large change's direction, and not its size. The other quantities are unchecked. No measured shift was compared for Ga. No measured shift was compared for W.", "limits": "There is no silicon channel, gate metal or fixed charge, and the layer was put at the interface by hand. The potentials have no explicit long-range electrostatics. PET-MAD's energies favour large dipoles more than r²SCAN's do, so it probably exaggerates differences between layers. The slab's free faces can set its gap. The melt's height is fixed by an assumed volume for each oxide, which the added thickness mostly repeats.", "note": "This is one small glass. Its step scatters from glass to glass by 0.6 to 1.2 V, depending on the layer, so only the mean of many is a prediction. A state's shares are as the DFT code divides it among the atoms, and another division would give other shares.", "zero_of_the_shifts": "The blank only adds HfO₂ to HfO₂, which should shift nothing, yet its vacuum step lies 0.26 ± 0.05 V from that of the stack with no layer, for an unknown cause. So the zero of these shifts is unsure by about that much, and those from the blank were mostly more negative than the measured ones.", "threshold_shift_of_all_cells_V": {"mean": 0.185, "standard_error": 0.071, "cells": 127, "mean_from_the_stack_with_no_layer": 0.453}, "r2SCAN": {"vacuum_step_hafnia_less_silica_eV": -1.424, "slab_gap_eV": 2.897, "highest_filled_state_shares": {"O": 0.96, "Si": 0.0, "Hf": 0.04, "W": 0.0, "Ga": 0.0}, "lowest_empty_state_shares": {"O": 0.36, "Si": 0.0, "Hf": 0.03, "W": 0.59, "Ga": 0.02}, "threshold_shift_V": 0.407, "largest_force_left_eV_per_angstrom": 0.108, "dopants": {"Ga": {"effective_coordination_number": 4.06, "oxygen_bond_angstrom": 1.873, "share_of_its_oxygens_on_Si": 0.26, "share_of_its_oxygens_on_Hf": 0.65}, "W": {"effective_coordination_number": 4.64, "oxygen_bond_angstrom": 1.852, "share_of_its_oxygens_on_Si": 0.11, "share_of_its_oxygens_on_Hf": 0.44}}, "Si_O_Si_bridges": 44, "oxygens_on_one_Si": 8, "O_O_bonds": 0}, "structure_from_the_learned_potentials": {"cell_angstrom": [10.5, 10.5, 29.0], "elements": "O Si O O O Si Si Si Si O O Si O O O O Si O O O O O O Si O Si O O O O O Si O O O O Si O O Si O O Si O Si Si O O O Si Si Si Si O Si Si O Si O O O Si Si O O O O O O O O O O Hf O O O Hf Hf Hf O O O Hf O O O O Hf Hf Hf Hf O Hf Hf O O O O O Hf Hf O O O Hf Hf Hf O O O O O O O Hf O O O O O O O Hf O O Hf Hf Hf O O Hf O O O O Hf O O O O O O Hf O O O O W O O Ga W O O Ga Ga Ga O Ga O O Ga O O O O", "tags": "10011101111111000001100011010111011110101011100001010001110100000111000122221112212121111111212211222121222122221112111221121212211122112211221211111111111111111111111", "positions_angstrom": [[4.784, 9.915, 13.02], [4.524, 10.298, 5.72], [1.972, 4.996, 6.266], [2.989, 0.821, 14.249], [1.822, 5.168, 10.503], [2.832, 2.35, 11.334], [3.104, 3.962, 6.836], [9.866, 8.043, 12.105], [5.531, 7.21, 10.14], [1.158, 9.216, 9.582], [0.584, 7.871, 13.256], [2.061, 10.165, 10.568], [10.076, 3.711, 10.972], [7.457, 3.844, 10.619], [4.598, 0.019, 7.358], [3.506, 0.895, 5.056], [0.924, 6.164, 6.731], [7.426, 4.479, 6.113], [9.435, 8.549, 8.43], [0.47, 5.308, 12.791], [8.662, 7.241, 12.773], [1.912, 10.171, 6.661], [0.801, 6.593, 8.3], [9.848, 1.529, 6.064], [2.222, 9.455, 11.985], [0.778, 6.373, 13.945], [3.828, 8.836, 5.495], [7.043, 10.015, 11.71], [4.62, 3.964, 6.169], [1.854, 3.23, 12.295], [4.273, 6.141, 10.153], [0.224, 7.887, 9.209], [3.237, 8.404, 8.014], [6.17, 7.344, 16.744], [6.67, 5.039, 17.75], [3.507, 10.404, 9.846], [4.443, 0.936, 13.435], [7.57, 10.186, 7.313], [8.447, 3.91, 13.056], [2.565, 8.672, 6.54], [9.617, 9.645, 11.897], [9.697, 3.078, 6.47], [8.624, 3.274, 11.596], [5.7, 7.748, 11.673], [6.095, 9.025, 12.596], [2.15, 1.126, 5.939], [9.974, 0.565, 7.377], [9.91, 5.659, 6.347], [6.497, 2.114, 6.7], [3.301, 4.877, 9.858], [7.138, 0.727, 6.129], [8.463, 0.133, 11.264], [8.919, 4.444, 6.818], [8.658, 4.427, 8.437], [4.135, 9.626, 8.642], [7.278, 4.758, 9.292], [5.32, 8.587, 9.259], [0.916, 4.364, 11.584], [6.092, 4.233, 8.315], [5.618, 1.715, 14.23], [2.488, 2.455, 6.835], [8.942, 10.105, 8.195], [6.124, 3.7, 6.772], [1.508, 7.546, 6.057], [8.492, 1.073, 5.284], [6.843, 6.303, 9.676], [8.64, 0.201, 9.662], [10.261, 7.352, 10.679], [3.309, 4.565, 8.301], [6.03, 0.002, 5.184], [0.724, 1.404, 5.207], [3.65, 3.392, 10.415], [3.468, 2.716, 22.126], [5.218, 3.833, 22.407], [10.471, 5.243, 21.925], [5.211, 5.204, 23.876], [1.836, 1.091, 19.595], [9.078, 2.441, 17.482], [6.73, 5.27, 19.794], [6.971, 1.25, 23.516], [6.968, 10.493, 21.935], [8.97, 1.428, 19.294], [1.717, 10.453, 23.888], [3.622, 10.471, 19.826], [6.965, 7.967, 22.118], [8.766, 8.067, 16.025], [7.547, 5.761, 15.313], [4.99, 6.492, 19.522], [5.763, 8.214, 18.619], [10.272, 9.266, 16.412], [0.055, 4.919, 19.686], [1.23, 1.447, 15.374], [3.456, 5.244, 21.925], [9.126, 4.283, 14.844], [8.722, 3.831, 22.41], [8.715, 5.206, 23.877], [10.093, 0.856, 16.626], [3.3, 3.816, 18.273], [8.723, 10.454, 23.887], [5.218, 10.454, 23.89], [5.216, 9.084, 22.417], [3.49, 5.127, 19.73], [3.465, 10.492, 21.933], [6.675, 8.634, 14.035], [10.47, 2.716, 22.128], [3.462, 6.495, 23.511], [1.718, 3.834, 22.414], [10.401, 0.062, 19.884], [10.47, 10.494, 21.929], [10.464, 7.968, 22.12], [5.222, 2.396, 23.936], [1.71, 7.647, 23.94], [10.291, 9.265, 18.376], [7.48, 7.066, 19.061], [1.796, 6.29, 19.524], [3.469, 1.247, 23.516], [0.272, 3.288, 18.384], [7.029, 2.044, 17.756], [8.595, 1.654, 11.774], [1.721, 2.396, 23.944], [5.216, 7.644, 23.938], [0.202, 3.074, 15.137], [8.638, 4.366, 20.14], [6.963, 6.497, 23.506], [10.022, 6.464, 18.479], [6.961, 5.242, 21.921], [7.081, 0.485, 19.734], [8.716, 9.084, 22.413], [10.47, 1.245, 23.517], [5.303, 3.668, 16.112], [3.848, 6.159, 16.941], [8.321, 6.355, 17.309], [6.972, 2.718, 22.123], [8.712, 7.646, 23.937], [1.738, 1.265, 10.734], [1.752, 3.904, 20.358], [1.714, 9.084, 22.414], [3.464, 7.967, 22.126], [1.616, 9.113, 20.202], [5.223, 4.056, 20.325], [1.715, 5.204, 23.887], [8.719, 2.397, 23.943], [8.684, 9.632, 20.412], [10.464, 6.498, 23.51], [5.129, 1.163, 19.708], [3.916, 9.305, 18.095], [1.343, 8.009, 16.956], [8.972, 4.397, 16.953], [5.462, 5.691, 16.194], [7.942, 2.45, 15.482], [5.206, 9.163, 20.346], [2.726, 7.272, 15.994], [6.2, 2.132, 16.042], [5.246, 0.654, 16.468], [6.955, 9.749, 18.293], [2.241, 9.452, 13.759], [3.643, 10.265, 16.533], [7.881, 7.384, 14.415], [2.418, 1.159, 16.903], [1.004, 7.806, 18.864], [3.279, 8.909, 15.259], [5.093, 5.912, 14.546], [2.012, 2.676, 18.731], [10.153, 6.028, 15.044], [2.254, 6.367, 14.522], [0.751, 10.062, 14.764], [4.073, 1.7, 12.096]]}, "structure_after_r2SCAN": {"cell_angstrom": [10.5, 10.5, 29.0], "elements": "O Si O O O Si Si Si Si O O Si O O O O Si O O O O O O Si O Si O O O O O Si O O O O Si O O Si O O Si O Si Si O O O Si Si Si Si O Si Si O Si O O O Si Si O O O O O O O O O O Hf O O O Hf Hf Hf O O O Hf O O O O Hf Hf Hf Hf O Hf Hf O O O O O Hf Hf O O O Hf Hf Hf O O O O O O O Hf O O O O O O O Hf O O Hf Hf Hf O O Hf O O O O Hf O O O O O O Hf O O O O W O O Ga W O O Ga Ga Ga O Ga O O Ga O O O O", "tags": "10011101111111000001100011010111011110101011100001010001110100000111000122221112212121111111212211222121222122221112111221121212211122112211221211111111111111111111111", "positions_angstrom": [[4.699, 9.848, 13.045], [4.524, 10.298, 5.72], [1.972, 4.996, 6.266], [2.849, 0.757, 14.28], [1.808, 5.13, 10.442], [2.803, 2.348, 11.325], [3.104, 3.962, 6.836], [9.811, 8.027, 12.108], [5.527, 7.206, 10.136], [1.148, 9.206, 9.58], [0.534, 7.849, 13.267], [2.033, 10.171, 10.561], [10.046, 3.693, 10.943], [7.438, 3.841, 10.616], [4.598, 0.019, 7.358], [3.506, 0.895, 5.056], [0.924, 6.164, 6.731], [7.426, 4.479, 6.113], [9.435, 8.549, 8.43], [0.46, 5.356, 12.679], [8.608, 7.226, 12.782], [1.912, 10.171, 6.661], [0.801, 6.593, 8.3], [9.848, 1.529, 6.064], [2.145, 9.496, 12.0], [0.678, 6.316, 13.92], [3.828, 8.836, 5.495], [6.982, 10.037, 11.749], [4.62, 3.964, 6.169], [1.818, 3.232, 12.269], [4.274, 6.131, 10.155], [0.213, 7.881, 9.213], [3.237, 8.404, 8.014], [6.036, 7.245, 16.772], [6.445, 4.913, 17.755], [3.495, 10.379, 9.858], [4.307, 0.853, 13.464], [7.57, 10.186, 7.313], [8.43, 3.875, 13.056], [2.565, 8.672, 6.54], [9.555, 9.628, 11.913], [9.697, 3.078, 6.47], [8.606, 3.259, 11.586], [5.689, 7.738, 11.669], [6.044, 9.011, 12.612], [2.15, 1.126, 5.939], [9.974, 0.565, 7.377], [9.91, 5.659, 6.347], [6.497, 2.114, 6.7], [3.312, 4.861, 9.857], [7.138, 0.727, 6.129], [8.41, 0.118, 11.27], [8.919, 4.444, 6.818], [8.658, 4.427, 8.437], [4.135, 9.626, 8.642], [7.277, 4.758, 9.292], [5.32, 8.584, 9.257], [0.891, 4.355, 11.53], [6.092, 4.233, 8.315], [5.494, 1.615, 14.264], [2.488, 2.455, 6.835], [8.942, 10.105, 8.195], [6.124, 3.7, 6.772], [1.508, 7.546, 6.057], [8.492, 1.073, 5.284], [6.844, 6.304, 9.672], [8.598, 0.169, 9.667], [10.228, 7.354, 10.679], [3.309, 4.565, 8.301], [6.03, 0.002, 5.184], [0.724, 1.404, 5.207], [3.672, 3.383, 10.437], [3.184, 2.485, 22.164], [4.934, 3.602, 22.446], [10.188, 5.012, 21.964], [4.928, 4.972, 23.914], [1.584, 0.906, 19.634], [8.844, 2.341, 17.53], [6.461, 5.067, 19.814], [6.687, 1.019, 23.555], [6.685, 10.262, 21.973], [8.727, 1.254, 19.314], [1.433, 10.222, 23.927], [3.38, 10.297, 19.874], [6.682, 7.736, 22.156], [8.629, 7.946, 16.076], [7.38, 5.686, 15.325], [4.713, 6.288, 19.56], [5.472, 8.015, 18.666], [10.09, 9.199, 16.441], [-0.195, 4.75, 19.726], [1.043, 1.39, 15.394], [3.173, 5.012, 21.964], [8.958, 4.211, 14.899], [8.438, 3.6, 22.448], [8.431, 4.975, 23.915], [9.894, 0.792, 16.639], [3.023, 3.669, 18.291], [8.44, 10.223, 23.925], [4.935, 10.223, 23.928], [4.932, 8.853, 22.455], [3.222, 4.928, 19.785], [3.182, 10.261, 21.971], [6.629, 8.596, 14.046], [10.187, 2.485, 22.166], [3.178, 6.264, 23.549], [1.435, 3.603, 22.452], [10.145, -0.106, 19.928], [10.186, 10.263, 21.967], [10.181, 7.737, 22.159], [4.938, 2.165, 23.975], [1.427, 7.416, 23.979], [10.04, 9.147, 18.391], [7.196, 6.901, 19.148], [1.537, 6.107, 19.556], [3.186, 1.016, 23.555], [0.043, 3.131, 18.417], [6.792, 1.962, 17.791], [8.577, 1.641, 11.761], [1.437, 2.165, 23.982], [4.933, 7.413, 23.977], [0.053, 3.028, 15.161], [8.375, 4.171, 20.143], [6.68, 6.266, 23.544], [9.754, 6.359, 18.589], [6.677, 5.011, 21.96], [6.858, 0.298, 19.787], [8.433, 8.853, 22.451], [10.187, 1.014, 23.555], [5.086, 3.608, 16.075], [3.708, 6.128, 16.945], [8.082, 6.274, 17.382], [6.689, 2.486, 22.161], [8.428, 7.415, 23.976], [1.717, 1.276, 10.688], [1.48, 3.704, 20.398], [1.431, 8.853, 22.452], [3.18, 7.736, 22.165], [1.327, 8.914, 20.247], [4.956, 3.856, 20.358], [1.431, 4.973, 23.926], [8.436, 2.166, 23.982], [8.417, 9.457, 20.443], [10.181, 6.267, 23.549], [4.893, 0.962, 19.791], [3.671, 9.178, 18.106], [1.131, 7.905, 17.001], [8.798, 4.334, 17.016], [5.294, 5.615, 16.17], [7.752, 2.385, 15.542], [4.883, 8.923, 20.39], [2.536, 7.221, 16.039], [5.99, 2.065, 16.075], [4.978, 0.641, 16.527], [6.646, 9.582, 18.353], [2.054, 9.396, 13.774], [3.42, 10.191, 16.579], [7.801, 7.304, 14.423], [2.185, 1.083, 16.953], [0.744, 7.641, 18.899], [3.073, 8.853, 15.288], [4.924, 5.864, 14.525], [1.772, 2.474, 18.724], [9.995, 5.944, 14.947], [2.114, 6.269, 14.588], [0.574, 10.0, 14.787], [3.985, 1.646, 12.131]]}, "run_times": ["melt and quench of 2 cells with the learned potential PET-MAD, 64 runs (167 atoms): 2,090 to 6,713 s each on 4 vCPUs (AMD EPYC, Intel Xeon).", "r²SCAN relaxation, 127 runs (167 atoms): 114 to 1,337 s each on 16 vCPUs (AMD EPYC, Intel Xeon).", "HSE06 single point, 4 runs (167 atoms): 432 to 1,443 s each on 16 vCPUs (AMD EPYC, Intel Xeon)."]}